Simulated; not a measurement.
{"formula": "Ru2As3P", "space_group": "Pm", "property": "second-order optical susceptibility", "method": {"name": "r²SCAN perturbation theory to third order, for the electrons at low frequency with the ions held", "program": "The DFT code, with our own scripts for the figures over directions", "known_error": "In our tests on CdTe, ZnGeP₂, GaAs and ZnO, whose gaps in r²SCAN are under 1.5 eV, the largest entries were 1.2, 1.2, 1.35 and 3.2 times those measured with infrared light (ZnO's by Zu et al., arXiv:2304.14532), and a smaller entry was far rougher."}, "notes": ["The response has local fields but no excitons, and keeps r²SCAN's own gap, which is about 0.6 eV on its k-mesh, though a mesh can miss the band edges.", "d is half of χ⁽²⁾, in Voigt's notation with x, y and z along a, b and c. Symmetry, and Kleinman's at low frequency, gives the entries that aren't listed, and all change sign in the inverted crystal.", "A powder's d is Kurtz and Perry's root mean square over orientations, which ignores phase matching. The largest d is a size, without its sign."], "caution": "The crystal's structure or ground state is in some doubt; see the notes after the results.", "structure": {"cell": {"a": 5.358, "b": 2.974, "c": 6.131, "beta": 90.84}, "sites": [["Ru", "1a", 0, 0, 0], ["Ru", "1b", 0.482, 0.5, 0.4851], ["As", "1a", 0.1577, 0, 0.6285], ["As", "1a", 0.8163, 0, 0.3608], ["As", "1b", 0.6494, 0.5, 0.8681], ["P", "1b", 0.3142, 0.5, 0.1279]], "relaxed_in": "r²SCAN", "starting_structure": "a calculated one from the Open Quantum Materials Database"}, "values": {"powder_d_pm_per_V": 52.2, "largest_d_with_pump_and_harmonic_polarised_alike_pm_per_V": 76.9, "light_polarised_for_that_d": "at θ = 74° from z and φ = 180° from x", "d_pm_per_V": {"d11": -73.0, "d33": 44.3, "d32": 37.4, "d13": -16.1, "d12": -13.3, "d31": 9.88}, "refractive_indices_for_light_polarised": {"along b": 4.045, "at θ = 85° from z and φ = 0° from x": 4.409, "at θ = 5° from z and φ = 180° from x": 4.702}, "miller_ratio_pm_per_V": 0.009}, "ground_state": {"method": "r²SCAN", "program": "dft", "energy_above_hull_meV_per_atom": 12, "magnetic_order": "none"}, "notes_on_the_results": {"notes": ["Miller's ratio is the powder's d over the cube of the mean linear susceptibility. The run bounds its own numerical error at 0.12 pm/V in an entry of d.", "The remaining notes are on the crystal's structure and ground state.", "In r²SCAN, a gap as narrow as this crystal's is often half the real one, or less."]}, "run_times": {"this_property": ["r²SCAN DFPT Raman tensors and χ⁽²⁾ with their ground state (6 atoms, 160 k-points, 1,620-point k-mesh for the density and further k-points of its own for the field's response): 5.4 min on 16 vCPUs (AMD EPYC)."]}}